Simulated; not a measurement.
{"formula": "Ba4CaTi5O15", "space_group": "P4/mmm", "property": "lattice thermal conductivity", "of": {"temperature_K": 300}, "method": {"name": "harmonic phonons by finite displacements in r²SCAN", "program": "Our DFT code for the forces and phonopy 4.13 for the interpolation, with our own scripts for the force constants and sums", "known_error": "In our tests of r²SCAN, 11 of 136 crystals with a measured structure had an imaginary mode, and in 7 crystals whose lowest mode was at 20i to 73i cm⁻¹, VASP's lay within 9 cm⁻¹ of it."}, "notes": ["The remaining notes are on the crystal's structure and ground state.", "The gap in r²SCAN is typically 20 to 30% too narrow, by our tests."], "caution": "Some of these results are doubtful; see the notes after them.", "structure": {"cell": {"a": 3.967, "c": 19.827}, "sites": [["Ba", "2g", 0, 0, 0.196], ["Ba", "2g", 0, 0, 0.3988], ["Ca", "1a", 0, 0, 0], ["Ti", "1d", 0.5, 0.5, 0.5], ["Ti", "2h", 0.5, 0.5, 0.095], ["Ti", "2h", 0.5, 0.5, 0.2975], ["O", "1c", 0.5, 0.5, 0], ["O", "2e", 0, 0.5, 0.5], ["O", "2h", 0.5, 0.5, 0.1966], ["O", "2h", 0.5, 0.5, 0.3988], ["O", "4i", 0, 0.5, 0.0925], ["O", "4i", 0, 0.5, 0.2974]], "relaxed_in": "r²SCAN", "starting_structure": "a calculated one from the Materials Project"}, "values": {"conductivity_W_per_m_K": null}, "ground_state": {"method": "r²SCAN", "program": "our DFT code", "energy_above_hull_meV_per_atom": 22, "magnetic_order": "none"}, "notes_on_the_results": {"notes": ["No conductivity was calculated, since the Boltzmann equation needs every phonon to be real.", "There are imaginary modes at 6 of the 6 wavevectors that were calculated. The lowest calculated mode is 197i cm⁻¹ at Γ. It has 56% of its kinetic energy on O and 42% on Ti, and moves the atoms mostly along c. O moves furthest. So the crystal would distort at 0 K, unless zero-point motion prevents it. Heat can make such a structure stable, which harmonic phonons can't show."]}, "run_times": {"this_property": ["Our DFT code, r²SCAN single point (25 atoms, 128 k-points): 36 s on 4 vCPUs (AMD EPYC).", "Our DFT code, r²SCAN single point, 76 runs: from 22 s (25 atoms, 128 k-points) to 84 s (50 atoms, 64 k-points) on 16 vCPUs, summing to 57 min.", "Our DFT code, r²SCAN DFPT permittivity and Born charges with their ground state (25 atoms, 50 k-points, further k-points of its own for the field's response): 26 s on 16 vCPUs (AMD EPYC).", "phonopy, phonon spectrum and thermal properties from given force constants (25 atoms): 10 s on 4 vCPUs (Intel Xeon).", "phonopy, phonon density of states from given force constants (25 atoms): 2 s on 4 vCPUs (Intel Xeon).", "Together these used 15 vCPU-hours."]}}